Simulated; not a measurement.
{"material": "Li(110) on Ga-ended Ti₂GaC(0001) (211 MAX structure)", "family": "metal films on conducting carbides and nitrides", "design": {"metal": "Li(110)", "substrate": "Ti2GaC(0001):Ga"}, "interface": "Li(110) on Ga-ended Ti₂GaC(0001) (211 MAX structure)", "metal_structure": "bcc", "model": "A clean film on a clean face, at 0 K. It is strained to a common cell with at least six of its atoms to a layer, and never to a smaller one or a multiple of that, even where the two lattices match, so it usually meets the face at many different sites. The work of adhesion is the work to part them, or twice the metal's surface energy if that is less. The contact angle follows from it by the Young–Dupré equation.", "method": "r²SCAN+rVV10 with PAW at 450 eV, in the DFT code. The learned potential PET-MAD searched for the face's reconstruction and the film's placing, and DFT relaxed the lowest that it found, with the ceramic's lower half held and the film's outer layers rigid. There is no dipole correction. Each material's crystal and surface energy, and an insulator's band edges, were calculated once beforehand, and aren't among this design's timed runs.", "check_against_measurements": {"summary": "The work of adhesion was compared with published wetting, mostly read at second hand (Samsonov 1980, Xiao 1996, Nicholas 1998, Frage 2002, and others). Nearly all is of liquid drops, whose works were divided by 0.78, the median ratio of the liquids' measured tensions to the calculated surface energies. Only six pairs on these crystals were scored, too few for a verdict. Changes between Ag, Cu, Co and Ni on TiN were 0.89 J/m² off, against 1.68 for predicting none. The one change of substrate was 2.7 J/m² off, against a single doubtful angle for Co on ZrN, so the least change is supported only for a change of metal. On TiN and TiC, Ag, Cu, Co and Sn came out 0.5 to 1.2 J/m² too high. Pairs that reacted in the laboratory or were disputed were left out, though some are allowed here, such as Co on TiC. The angle was not scored, and the height is unchecked. Those six are all on the rock salt structure. Two that were found later, Cu on Mo₂C and Ag on Ti₂SnC, were missed by 0.1 and 0.2 J/m². The second was calculated to wet fully, so its value is just twice silver's surface energy. The other structures are unchecked, as are films of Sb, Bi and compounds.", "properties": {"work of adhesion": {"bar": "missed, with an error in a change of 1.30 J/m² where at most 0.45 was allowed, on 4 independent changes where 8 were needed", "least_change_taken_as_resolved": "1.5 J/m²"}}}, "warnings": ["This face's ending names its highest atoms, or an ionic crystal's highest cation, which needn't make up its whole outer plane."], "work_of_adhesion_J_per_m2": 1.1, "work_to_part_J_per_m2": 1.93, "work_to_part_before_sides_relax_J_per_m2": 2.22, "work_to_part_by_PET_MAD_J_per_m2": 1.87, "given_back_as_sides_relax_J_per_m2": {"film": 0.12, "ceramic": 0.17}, "contact_angle_degrees": 0, "metal_surface_energy_J_per_m2": 0.55, "ceramic_surface_energy_mean_of_both_faces_J_per_m2": 2.48, "first_layer_above_highest_ceramic_atom_angstrom": 1.8, "first_layer_to_nearest_ceramic_atom": {"Li–Ti": {"least_angstrom": 3.67, "mean_angstrom": 4.2, "film_atoms": 11, "film_atoms_near_the_least": 2, "near_means_within_angstrom": 0.35}, "Li–C": {"least_angstrom": 4.9, "mean_angstrom": 5.46, "film_atoms": 11, "film_atoms_near_the_least": 2, "near_means_within_angstrom": 0.35}, "Li–Ga": {"least_angstrom": 2.59, "mean_angstrom": 2.65, "film_atoms": 11, "film_atoms_near_the_least": 11, "near_means_within_angstrom": 0.35}}, "in_the_top_angstrom_of_a_cell_of_the_bare_face": "1 Ga", "area_angstrom2": 97.4, "film_principal_strains": [0.0518, -0.0137], "angle_as_laid_between_film_shortest_in_plane_bond_and_face_shortest_repeat_degrees": 13.9, "k_mesh": [3, 3, 1], "crystals": ["Ti₂GaC is indexed in P63/mmc, with a = 3.061 Å, c = 13.313 Å, as DFT relaxed it. It started from the Materials Project's entry mp-12537, which PET-MAD relaxed first."], "structure_relaxed_by_PET_MAD": {"cell_angstrom": [[-4.592, -7.953, 0.0], [9.184, -5.302, 0.0], [0.0, 0.0, 31.598]], "elements": ["Ti", "Ti", "Ti", "Ti", "Ti", "Ti", "Ti", "Ti", "Ti", "Ti", "Ti", "Ti", "C", "C", "C", "C", "C", "C", "C", "C", "C", "C", "C", "C", "Ti", "Ti", "Ti", "Ti", "Ti", "Ti", "Ti", "Ti", "Ti", "Ti", "Ti", "Ti", "Ga", "Ga", "Ga", "Ga", "Ga", "Ga", "Ga", "Ga", "Ga", "Ga", "Ga", "Ga", "Ti", "Ti", "Ti", "Ti", "Ti", "Ti", "Ti", "Ti", "Ti", "Ti", "Ti", "Ti", "C", "C", "C", "C", "C", "C", "C", "C", "C", "C", "C", "C", "Ti", "Ti", "Ti", "Ti", "Ti", "Ti", "Ti", "Ti", "Ti", "Ti", "Ti", "Ti", "Ga", "Ga", "Ga", "Ga", "Ga", "Ga", "Ga", "Ga", "Ga", "Ga", "Ga", "Ga", "Li", "Li", "Li", "Li", "Li", "Li", "Li", "Li", "Li", "Li", "Li", "Li", "Li", "Li", "Li", "Li", "Li", "Li", "Li", "Li", "Li", "Li", "Li", "Li", "Li", "Li", "Li", "Li", "Li", "Li", "Li", "Li", "Li", "Li", "Li", "Li", "Li", "Li", "Li", "Li", "Li", "Li", "Li", "Li"], "positions_angstrom": [[-0.001, -7.07, 5.5], [-1.531, -4.419, 5.5], [4.591, -9.721, 5.5], [3.06, -7.07, 5.5], [1.53, -4.419, 5.5], [-0.001, -1.768, 5.5], [6.122, -7.07, 5.5], [4.591, -4.419, 5.5], [3.06, -1.768, 5.5], [-3.062, -7.07, 5.5], [7.652, -4.419, 5.5], [1.53, -9.721, 5.5], [-1.532, -7.954, 6.615], [6.121, -10.605, 6.615], [3.06, -10.605, 6.615], [1.529, -7.954, 6.615], [-0.001, -5.303, 6.615], [7.652, -7.954, 6.615], [4.591, -7.954, 6.615], [3.06, -5.303, 6.615], [1.529, -2.652, 6.615], [9.182, -5.303, 6.615], [6.121, -5.303, 6.615], [4.591, -2.652, 6.615], [-1.532, -6.186, 7.781], [6.121, -8.837, 7.781], [3.06, -8.837, 7.781], [1.53, -6.186, 7.781], [-0.001, -3.535, 7.781], [7.652, -6.186, 7.781], [4.591, -6.186, 7.781], [3.06, -3.535, 7.781], [1.53, -0.884, 7.781], [4.591, -11.488, 7.781], [6.121, -3.535, 7.781], [-0.001, -8.837, 7.781], [0.0, -7.07, 9.956], [-1.531, -4.418, 9.956], [4.592, -9.72, 9.956], [3.061, -7.07, 9.956], [1.531, -4.418, 9.956], [0.0, -1.767, 9.956], [6.122, -7.07, 9.956], [4.592, -4.418, 9.956], [3.061, -1.767, 9.956], [-3.061, -7.07, 9.956], [7.653, -4.418, 9.956], [1.531, -9.72, 9.956], [-1.534, -6.194, 12.146], [6.116, -8.836, 12.166], [3.065, -8.824, 12.185], [1.534, -6.204, 12.152], [-0.012, -3.543, 12.126], [7.646, -6.191, 12.127], [4.592, -6.195, 12.146], [3.066, -3.534, 12.116], [1.531, -0.884, 12.124], [4.599, -11.471, 12.143], [6.138, -3.522, 12.128], [0.01, -8.826, 12.155], [-1.539, -7.97, 13.294], [-3.051, -5.298, 13.308], [3.076, -10.591, 13.307], [1.536, -7.949, 13.352], [-0.0, -5.326, 13.272], [-1.536, -2.652, 13.289], [4.589, -7.95, 13.322], [3.071, -5.3, 13.272], [1.515, -2.656, 13.251], [0.0, -0.003, 13.255], [6.124, -5.305, 13.265], [4.598, -2.638, 13.262], [-0.033, -7.092, 14.467], [-1.479, -4.431, 14.442], [4.624, -9.731, 14.489], [3.067, -7.018, 14.497], [1.522, -4.423, 14.382], [-0.019, -1.751, 14.419], [6.108, -7.062, 14.468], [4.61, -4.377, 14.393], [3.024, -1.807, 14.416], [-3.073, -7.084, 14.429], [7.663, -4.422, 14.399], [1.524, -9.736, 14.448], [-1.745, -6.158, 16.677], [6.694, -8.73, 16.753], [4.062, -8.256, 16.799], [1.102, -6.002, 16.662], [0.283, -3.376, 16.61], [7.514, -6.045, 16.635], [4.684, -5.798, 16.641], [3.013, -3.835, 16.568], [1.484, -0.879, 16.632], [4.544, -11.677, 16.66], [6.343, -3.523, 16.584], [-0.132, -9.533, 16.706], [3.074, -12.336, 18.812], [4.084, -15.136, 18.666], [0.167, -11.662, 18.679], [1.21, -14.955, 18.688], [0.667, -17.896, 18.622], [6.047, -12.63, 18.805], [-2.404, -10.431, 18.664], [-1.729, -14.094, 18.622], [2.15, -9.348, 18.259], [-5.258, -12.765, 18.682], [-0.274, -7.61, 18.484], [4.479, -11.11, 21.281], [4.958, -14.147, 21.26], [1.592, -10.347, 21.177], [2.0, -13.493, 21.266], [2.473, -16.555, 21.118], [-1.764, -6.339, 21.241], [-1.252, -9.435, 21.154], [-0.845, -12.729, 21.279], [-0.562, -15.963, 21.025], [-3.7, -11.925, 21.142], [-3.44, -15.061, 21.16], [3.366, -12.327, 23.642], [3.783, -15.46, 23.642], [0.444, -11.604, 23.642], [0.861, -14.737, 23.642], [1.279, -17.87, 23.642], [6.288, -13.05, 23.642], [-2.478, -10.881, 23.642], [-2.061, -14.014, 23.642], [2.949, -9.194, 23.642], [-4.983, -13.291, 23.642], [0.026, -8.471, 23.642], [4.618, -11.122, 26.098], [5.036, -14.255, 26.098], [1.696, -10.399, 26.098], [2.114, -13.532, 26.098], [2.531, -16.665, 26.098], [-1.643, -6.543, 26.098], [-1.226, -9.676, 26.098], [-0.808, -12.809, 26.098], [-0.391, -15.942, 26.098], [-3.73, -12.086, 26.098], [-3.313, -15.219, 26.098]]}, "structure_relaxed_by_DFT": {"cell_angstrom": [[-4.592, -7.953, 0.0], [9.184, -5.302, 0.0], [0.0, 0.0, 31.598]], "elements": ["Ti", "Ti", "Ti", "Ti", "Ti", "Ti", "Ti", "Ti", "Ti", "Ti", "Ti", "Ti", "C", "C", "C", "C", "C", "C", "C", "C", "C", "C", "C", "C", "Ti", "Ti", "Ti", "Ti", "Ti", "Ti", "Ti", "Ti", "Ti", "Ti", "Ti", "Ti", "Ga", "Ga", "Ga", "Ga", "Ga", "Ga", "Ga", "Ga", "Ga", "Ga", "Ga", "Ga", "Ti", "Ti", "Ti", "Ti", "Ti", "Ti", "Ti", "Ti", "Ti", "Ti", "Ti", "Ti", "C", "C", "C", "C", "C", "C", "C", "C", "C", "C", "C", "C", "Ti", "Ti", "Ti", "Ti", "Ti", "Ti", "Ti", "Ti", "Ti", "Ti", "Ti", "Ti", "Ga", "Ga", "Ga", "Ga", "Ga", "Ga", "Ga", "Ga", "Ga", "Ga", "Ga", "Ga", "Li", "Li", "Li", "Li", "Li", "Li", "Li", "Li", "Li", "Li", "Li", "Li", "Li", "Li", "Li", "Li", "Li", "Li", "Li", "Li", "Li", "Li", "Li", "Li", "Li", "Li", "Li", "Li", "Li", "Li", "Li", "Li", "Li", "Li", "Li", "Li", "Li", "Li", "Li", "Li", "Li", "Li", "Li", "Li"], "positions_angstrom": [[-0.001, -7.07, 5.5], [-1.531, -4.419, 5.5], [4.591, -9.721, 5.5], [3.06, -7.07, 5.5], [1.53, -4.419, 5.5], [-0.001, -1.768, 5.5], [6.122, -7.07, 5.5], [4.591, -4.419, 5.5], [3.06, -1.768, 5.5], [-3.062, -7.07, 5.5], [7.652, -4.419, 5.5], [1.53, -9.721, 5.5], [-1.532, -7.954, 6.615], [6.121, -10.605, 6.615], [3.06, -10.605, 6.615], [1.529, -7.954, 6.615], [-0.001, -5.303, 6.615], [7.652, -7.954, 6.615], [4.591, -7.954, 6.615], [3.06, -5.303, 6.615], [1.529, -2.652, 6.615], [9.182, -5.303, 6.615], [6.121, -5.303, 6.615], [4.591, -2.652, 6.615], [-1.532, -6.186, 7.781], [6.121, -8.837, 7.781], [3.06, -8.837, 7.781], [1.53, -6.186, 7.781], [-0.001, -3.535, 7.781], [7.652, -6.186, 7.781], [4.591, -6.186, 7.781], [3.06, -3.535, 7.781], [1.53, -0.884, 7.781], [4.591, -11.488, 7.781], [6.121, -3.535, 7.781], [-0.001, -8.837, 7.781], [0.0, -7.07, 9.956], [-1.531, -4.418, 9.956], [4.592, -9.72, 9.956], [3.061, -7.07, 9.956], [1.531, -4.418, 9.956], [0.0, -1.767, 9.956], [6.122, -7.07, 9.956], [4.592, -4.418, 9.956], [3.061, -1.767, 9.956], [-3.061, -7.07, 9.956], [7.653, -4.418, 9.956], [1.531, -9.72, 9.956], [-1.546, -6.202, 12.153], [6.106, -8.838, 12.173], [3.054, -8.818, 12.199], [1.53, -6.213, 12.163], [-0.022, -3.548, 12.126], [7.636, -6.198, 12.13], [4.584, -6.196, 12.16], [3.057, -3.538, 12.121], [1.525, -0.888, 12.125], [4.592, -11.469, 12.143], [6.13, -3.522, 12.132], [0.001, -8.824, 12.166], [-1.55, -7.973, 13.303], [-3.062, -5.299, 13.312], [3.066, -10.589, 13.305], [1.529, -7.947, 13.375], [-0.012, -5.336, 13.27], [-1.548, -2.66, 13.286], [4.582, -7.946, 13.329], [3.064, -5.306, 13.281], [1.504, -2.659, 13.243], [-0.007, -0.004, 13.246], [6.117, -5.303, 13.263], [4.589, -2.633, 13.258], [-0.044, -7.091, 14.476], [-1.487, -4.439, 14.444], [4.608, -9.73, 14.485], [3.071, -7.016, 14.53], [1.506, -4.426, 14.369], [-0.027, -1.764, 14.407], [6.114, -7.058, 14.469], [4.601, -4.368, 14.394], [3.002, -1.812, 14.418], [-3.089, -7.089, 14.429], [7.665, -4.428, 14.386], [1.513, -9.747, 14.452], [-1.835, -6.13, 16.682], [6.883, -8.669, 16.788], [4.343, -8.203, 16.763], [1.067, -6.003, 16.643], [0.346, -3.37, 16.578], [7.656, -6.052, 16.629], [4.828, -5.749, 16.664], [2.967, -3.985, 16.565], [1.441, -0.827, 16.631], [4.503, -11.576, 16.659], [6.354, -3.612, 16.539], [-0.157, -9.785, 16.67], [3.089, -12.353, 18.793], [4.199, -15.139, 18.668], [0.203, -11.728, 18.661], [1.339, -14.917, 18.693], [0.778, -17.876, 18.637], [6.005, -12.595, 18.782], [-2.27, -10.371, 18.611], [-1.68, -14.164, 18.576], [2.289, -9.342, 18.014], [-5.25, -12.798, 18.663], [-0.311, -7.696, 18.376], [4.481, -11.093, 21.236], [4.977, -14.146, 21.24], [1.606, -10.264, 21.054], [2.032, -13.461, 21.258], [2.517, -16.563, 21.108], [-1.759, -6.362, 21.19], [-1.269, -9.461, 21.149], [-0.818, -12.724, 21.253], [-0.514, -15.925, 21.016], [-3.662, -11.936, 21.092], [-3.43, -15.068, 21.094], [3.374, -12.315, 23.624], [3.791, -15.448, 23.624], [0.452, -11.592, 23.624], [0.869, -14.725, 23.624], [1.287, -17.858, 23.624], [6.296, -13.038, 23.624], [-2.47, -10.869, 23.624], [-2.053, -14.002, 23.624], [2.957, -9.182, 23.624], [-4.975, -13.279, 23.624], [0.034, -8.459, 23.624], [4.626, -11.11, 26.081], [5.044, -14.243, 26.081], [1.704, -10.387, 26.081], [2.122, -13.52, 26.081], [2.539, -16.653, 26.081], [-1.635, -6.531, 26.081], [-1.218, -9.664, 26.081], [-0.8, -12.797, 26.081], [-0.383, -15.93, 26.081], [-3.722, -12.074, 26.081], [-3.305, -15.207, 26.081]]}, "work_of_adhesion_is_capped": "The calculated work to part is larger than the metal's own work of cohesion, so the work of adhesion is the latter. The work to part is the interface's, and a margin of under about 0.1 J/m² doesn't settle which would break first.", "notes_on_the_results": {"warnings": ["The ceramic's top, from which the height is taken, is at its highest Ga, and 0.22 Å above the bare face's. Of the atoms in its outer 1 Å, 3 of 12 Ga have risen by 0.11 to 0.22 Å. The rest have kept their heights within 0.1 Å."]}, "run_times": ["search of a film's placings with PET-MAD (140 atoms): 78 s on 16 vCPUs (Intel Xeon).", "r²SCAN+rVV10 relaxation of a slab, 5 runs (44 to 140 atoms): 28 to 649 s each on 16 vCPUs (AMD EPYC)."]}